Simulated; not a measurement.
{"fragment": "Me-amd", "formula": "C4H9N2", "abbreviations": {"Me-amd": "N,N'-dimethylacetamidinate, C4H9N2"}, "face": "NiSi(111)", "about": "Part of a network of reactions for the thermal atomic layer deposition of NiSi on itself. The slab was cut from the crystal at rev-vdW-DF2's lattice (a = 5.156, b = 3.364, c = 5.600 Å), and is 8.2 Å thick, with its lowest 57% of atoms held and Ni and Si outermost. In rev-vdW-DF2 it had the lowest surface energy, by only 1 to 3%, of 39 endings of 9 low-index faces that aren't polar, each in its smallest cell, at chemical potentials midway between those of the film's equilibria with its two neighbouring solids. In rev-vdW-DF2's tests of this slab with Cl, CO and an adatom, a finer k-mesh than the energies' moved an energy of adsorption by up to 0.01 eV (0.8%), a wider cell (where the site was the same) by 0.009 eV (0.7%), and more held layers by 0.03 eV (2.3%), where the percentages are of those energies' mean size.", "method": "Plane-wave PAW DFT. rev-vdW-DF2 made the structures and vibrations, from starts that learned potentials proposed, and r²SCAN+rVV10, optB88-vdW and RPBE are single points on those structures. optB88-vdW is close kin to rev-vdW-DF2, so their agreement shows little, and RPBE has no dispersion, so it binds large fragments too weakly. A star marks what is adsorbed. Each fragment is alone in its cell on a clean face, where a film that grows is crowded and rough. Energies are electronic, with no zero-point energy unless they say so. The slab is Ni42Si48, with its lowest 51 atoms held, in a cell of 1.16 nm² by 25 Å, with a dipole correction. Its k-mesh is 2×2 shifted for structures and 3×3 shifted for energies, which are extrapolated from a Gaussian smearing of 0.2 eV. Each energy had a search for lower electronic states. rev-vdW-DF2's also tested for a magnet, and the other methods have spin only where it found one. Free molecules and solids were relaxed in rev-vdW-DF2 too, in cells and meshes of their own, and each method has one cutoff for them and the slab. Atoms count as bonded within 1.22 times the sum of their covalent radii plus 0.1 Å, and hollows of different stacking aren't told apart. Wavenumbers are with the slab held still, so by the reduced mass the stretch of a bond to one of its atoms is too low, by up to about half where that atom is much the lighter.", "search": "The learned potential PET-MAD relaxed 112 starts, which were made by docking it at random sites. It then tried 96 changes to the lowest. Another learned potential relaxed 144 more starts. DFT relaxed 5 of the proposed structures.", "known_errors": ["Against 9 binding energies of H, O and small molecules on Ru, Rh and Ir, derived from measurements, the mean absolute error was 0.33 eV (29% of the mean size) in rev-vdW-DF2, 0.49 (43%) in r²SCAN+rVV10, 0.33 (29%) in optB88-vdW and 0.29 (25%) in RPBE. In rev-vdW-DF2, all of them were too strong. RPBE's error is mostly that of NH₃ and two alkanes, which it binds too weakly or not at all. In rev-vdW-DF2, 7 differences between them of over 0.2 eV (0.61 on average) were 25% off, and 100% had the right sign. So rev-vdW-DF2 missed our pass mark (0.2 eV and 25%, with differences under 50% off and 85% right in sign). Trends between faces are barely tested. No measured case had a halogen, a precursor or a large ligand, or was on Mo or a compound.", "A random 75 early fragments were searched again, about three times as hard and from another seed. In rev-vdW-DF2 that found a state over 0.1 eV lower (3% of a mean formation energy) in 6 of them, by at most 0.8 eV. The larger ones among them had had about 50 to 65 starts on PET-MAD, where later ones have 112."], "first_starts_that_became_something_else_on_PET-MAD": {"CH3NC(CH3)NCH2* + H*": 1}, "formation_energy_eV": {"reaction": "4 CH4(g) + 2 NH3(g) → Me-amd* + 6.5 H2(g)", "rev-vdW-DF2": 2.38, "r²SCAN+rVV10": 2.7, "optB88-vdW": 2.26, "RPBE": 4.42, "range": "2.16 eV, 73% of their mean size (0.44 eV without RPBE)", "signs": "agree"}, "in_rev-vdW-DF2": {"bonded": "N to 1 Si (×2)", "bonds_to_the_slab_Å": {"N5–Si(s)": [1.87], "N11–Si(s)": [1.84]}, "own_bonds_Å": {"C1–N5": 1.47, "N5–C6": 1.35, "C6–C7": 1.51, "C6–N11": 1.35, "N11–C12": 1.47}, "bader_charge_e": -0.88, "bader_charges_e": {"C1": 0.31, "N5": -1.38, "C6": 0.99, "C7": 0.02, "N11": -1.38, "C12": 0.31}, "work_function_eV": {"clean": 4.92, "with_it": 3.53}, "largest_move_of_a_slab_atom_Å": 0.33, "poses_and_their_eV_above_it_on_the_structures_mesh": [["N to 1 Si (×2)", 0.0], ["N to 1 Si (×2); C to 1 Si", 0.04], ["N to 1 Ni; N to 1 Si", 0.07], ["N to 1 Ni; N to 1 Si", 0.08]], "structure_Å": "C1 0.00 0.00 2.35; H2 -1.07 0.26 2.37; H3 0.38 -0.13 3.37; H4 0.09 -0.96 1.83; N5 0.78 1.00 1.60; C6 1.09 2.16 2.22; C7 0.47 2.43 3.57; H8 -0.50 1.93 3.66; H9 1.12 2.08 4.39; H10 0.31 3.50 3.71; N11 1.91 3.10 1.70; C12 2.26 4.25 2.54; H13 1.44 4.98 2.60; H14 3.12 4.76 2.07; H15 2.56 3.94 3.55; Si(s) 1.19 0.52 -0.15; Si(s) 2.58 3.21 -0.01"}, "run_times": ["a search for a fragment's poses with the learned potential PET-MAD (105 atoms): 678 s on 16 vCPUs (AMD EPYC).", "relaxations with a learned potential, and not DFT (105 atoms): 27 s on one shared H100.", "rev-vdW-DF2 relaxation of a slab, 6 runs (90 to 105 atoms): 40 to 576 s each on 16 vCPUs (AMD EPYC, Intel Xeon).", "rev-vdW-DF2 single point on a slab, with a search for lower electronic states, 4 runs (90 to 105 atoms): 27 to 326 s each on 16 vCPUs (AMD EPYC).", "r²SCAN+rVV10 single point on a slab, with a search for lower electronic states, 2 runs (90 to 105 atoms): 126 to 173 s each on 16 vCPUs (AMD EPYC).", "optB88-vdW single point on a slab, with a search for lower electronic states, 2 runs (90 to 105 atoms): 44 to 220 s each on 16 vCPUs (AMD EPYC, Intel Xeon).", "RPBE single point on a slab, with a search for lower electronic states, 2 runs (90 to 105 atoms): 29 to 127 s each on 16 vCPUs (AMD EPYC, Intel Xeon).", "rev-vdW-DF2 force constants of an adsorbate by finite differences in the DFT code, 3 runs (105 atoms): 386 to 1,981 s each on 16 vCPUs (AMD EPYC, Intel Xeon)."]}